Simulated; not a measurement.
{"film": "amorphous SiOCN with 11% H", "gas": "HBr", "bond": "Si–N", "reaction": "Si–N + HBr → Si–Br + H–N", "method": "Plane-wave PAW DFT in VASP 6.6.1, at Γ, in fixed periodic cells with one molecule and no spin. The learned potential PET-MAD, with D3(BJ), proposed paths from each bond's roomiest sides, chose the bonds that DFT repeats, and chose the optimiser's steps. r²SCAN+rVV10 converged every minimum and saddle on its own forces at 400 eV, and relaxed down both sides of each saddle. Vibrations, and the energies that an outcome or a doubt quotes, are also at those settings. The other energies are single points at those structures, at 600 eV and with harder PAW datasets for most non-metals, in r²SCAN+rVV10, r²SCAN, rev-vdW-DF2 and PBE0-D3(BJ), of which the last three may prefer other structures. The top and the products were also tried as a triplet and with opposed spins, in r²SCAN+rVV10.", "cells": "The film is modelled by 5 periodic cells, with no surface, which were chosen from 12 for a low energy and a wide gap. Each was built from chosen groups, with no dangling bond, by Wooten, Winer and Weaire's bond switching on our own rough springs, at a chosen 2.25 g/cm³, so its chemistry is assumed, and a deposited film has more defects. The learned potential PET-MAD-S 1.6 then relaxed each, with or without a brief anneal, and kept whichever of 40 or more local disturbances lowered it, and r²SCAN+rVV10 relaxed it to zero stress. This record uses 3 of them, with their atoms relaxed again in VASP.", "atoms_in_a_cell": {"Si": 40, "O": 40, "N": 18, "C": 10, "H": 14}, "check_against_measurements": "These reactions missed our check against the literature, which is thin, and covers only H₂O and H₂ at Si–O, Ge–O, Si–Si and Si–N. With zero-point energies, r²SCAN+rVV10's lowest energies of reaction were 0.5 to 1.6 eV under four measured enthalpies, in silica, a sodium silicate and amorphous silicon, with one sign right. That mean error of 1.1 eV, or 530% of their size, misses both our first mark of 35% and the looser 0.3 eV that replaced it. Looking afterwards, we found each measured value between our lowest and typical ones, so these quickly made cells' most strained bonds are probably weaker than those that such measurements see. Only two of three measured orders were right, as H₂ came out harder to free from silicon than from its nitride. Two barriers met their mark of 25% on average, which says little: H₂'s release from silicon was 36% too high, and SiO₂'s typical barrier for H₂O matched a value that a model only extrapolates from the growth of cracks.", "known_errors": "In 14 such reactions of small molecules, all four functionals put the top too low against CCSD(T), by 0.16 to 0.23 eV on average (12 to 18%). So their agreement doesn't bound the error, and a rate may be 10³ to 10⁴ times too high at 25 °C, though tunnelling would raise the true one. Their energies of reaction were 0.03 to 0.05 eV off (4 to 8%). At 26 bonds in films, none of them a sulphide or selenide, our second DFT code agreed in r²SCAN+rVV10 to about 0.01 eV (1 to 2%). So did a 2×2×2 mesh, but for In₂O₃ and silicon's Si–Si, where it was 0.05 to 0.08 eV higher (3 to 13%). The search can miss the molecule's lowest pose near a bond, which leaves a barrier too low. The rest is by the learned potential. In a cell twice as wide, tops moved by 0.05 eV on average (3%) and products by 0.08 eV (13%), mostly down. The choice of random bonds leaves a typical value unsure by about 0.2 eV (11% of a top, and 27% of an energy of reaction), and a lowest value depends on these cells' few most strained bonds. In eight cases of silicon's compounds with no metal, a search with twice the effort moved no lowest or median top or energy of reaction by over 0.07 eV (7% of their mean size).", "definitions": "The molecule H–Y splits across one of the film's bonds M–X, to give M–Y and X–H. Here M is Si, X is N, and Y is the molecule's Br. Energies over the free gas include the strain of making room in a cell of fixed volume, which a surface would spare, and which can outweigh the bonds' own energies in a dense film or for a large molecule. The molecule reacts alone, inside the film. A second molecule, a surface, a charge or a radical can lower the barrier greatly. Other reactions, as where H goes to an atom that isn't bonded to M, weren't searched, and may be easier or end lower. These products too may lie lower once they have moved further apart. The top is the path's highest saddle, and the barrier counts from the lowest minimum found before it, which is usually the intact molecule near the bond or bound to M. Its way through the film to that minimum isn't included, and may be the slower step. The potential also proposed other forms of the molecule and of the products near the path's two ends, and the ways between those and the path weren't followed. The energy of reaction is that of the products' lowest form found. Where the film relaxed lower once the gas was taken away, energies count from that. Rates are for one bond, by harmonic transition-state theory, with no tunnelling or back reaction. Only the molecule, M, X and X's own H vibrate, none more softly than 60 cm⁻¹. A prefactor goes with the barrier as given, and so holds the zero-point term. The rate at 1 bar is the rate once there times the chance that a molecule is there, in equilibrium with an ideal gas, and free energies have each gas at 1 bar. The film needn't last at these temperatures.", "search": "The cells have 150 such bonds. The potential searched 24 at random, and 24 more whose tops or products were their cell's lowest in a quicker look at the rest. At the random ones it found products that didn't last at 12, a saddle at 9, no path at 2 and other bonds reacting too or instead at 1. Those counts aren't DFT's.", "summary_eV": {"the lowest top over the free gas": {"r²SCAN+rVV10": 0.05, "r²SCAN": 0.38, "rev-vdW-DF2": 0.11, "PBE0-D3(BJ)": -0.02, "note": "M and X stay bonded."}, "the barrier at the bond with the lowest top": {"r²SCAN+rVV10": 0.6, "r²SCAN": 0.61, "rev-vdW-DF2": 0.65, "PBE0-D3(BJ)": 0.59, "note": "M and X stay bonded."}, "the lowest energy of reaction": {"r²SCAN+rVV10": -1.01, "r²SCAN": -0.7, "rev-vdW-DF2": -0.99, "PBE0-D3(BJ)": -1.05}, "a typical top over the free gas": {"r²SCAN+rVV10": 1.67, "r²SCAN": 2.03, "rev-vdW-DF2": 1.66, "PBE0-D3(BJ)": 1.61, "note": "It's over 3 bonds. The potential found a path of this reaction's own at only 9 of 24 random bonds. M and X stay bonded at 2 of them."}, "a typical barrier": {"r²SCAN+rVV10": 2.18, "r²SCAN": 2.22, "rev-vdW-DF2": 2.14, "PBE0-D3(BJ)": 2.16, "note": "It's over 3 bonds. The potential found a path of this reaction's own at only 9 of 24 random bonds. M and X stay bonded at 2 of them."}, "a typical energy of reaction": {"r²SCAN+rVV10": 0.77, "r²SCAN": 1.1, "rev-vdW-DF2": 0.78, "PBE0-D3(BJ)": 0.68, "note": "It's over 3 bonds. The potential found a path of this reaction's own at only 9 of 24 random bonds. M and X stay bonded at 2 of them."}}, "methods_agree_on": {"the sign of the lowest energy of reaction": true, "the sign of a typical energy of reaction": true, "the order of the bonds' tops": true, "the order of their energies of reaction": true}, "bonds": [{"cell": 1, "atoms_M_and_X": [2, 101], "chosen_for": "being typical", "outcome": "The path has one saddle. M and X stay bonded in the products.", "over_the_free_gas_and_the_bare_film_eV": {"before the top": {"r²SCAN+rVV10": -0.47, "r²SCAN": -0.14, "rev-vdW-DF2": -0.44, "PBE0-D3(BJ)": -0.51}, "top": {"r²SCAN+rVV10": 1.77, "r²SCAN": 2.13, "rev-vdW-DF2": 1.77, "PBE0-D3(BJ)": 1.75}, "products": {"r²SCAN+rVV10": 1.01, "r²SCAN": 1.37, "rev-vdW-DF2": 1.02, "PBE0-D3(BJ)": 0.93}}, "barrier_eV": {"r²SCAN+rVV10": 2.24, "r²SCAN": 2.28, "rev-vdW-DF2": 2.21, "PBE0-D3(BJ)": 2.26}, "r²SCAN+rVV10": {"zero-point_energies_to_add_eV": {"before the top": 0.05, "top": 0.01, "products": 0.18}, "top's_imaginary_wavenumber_with_the_rest_of_the_film_held_per_cm": 874, "bare_film": {"M's_neighbours_Å": "O 1.63, O 1.63, O 1.65, N 1.74", "X's_neighbours_Å": "H 1.03, Si 1.74, Si 1.76", "angles_at_X_from_M_degrees": [107, 139], "distances_Å": {"M–X": 1.74}, "Bader_charges": {"M": 3.22, "X": -1.96}, "gap_at_Γ_eV": {"r²SCAN+rVV10": 4.89, "PBE0-D3(BJ)": 6.67}}, "before the top": {"distances_Å": {"M–X": 1.74, "M–Y": 4.02, "Y–H": 1.45, "X–H": 4.18}, "Bader_charges": {"M": 3.22, "X": -1.96, "Y": -0.24, "H": 0.25}, "Y's_neighbours_Å": "H 1.45", "gap_at_Γ_eV": {"r²SCAN+rVV10": 4.87, "PBE0-D3(BJ)": 6.66}}, "top": {"distances_Å": {"M–X": 1.83, "M–Y": 2.91, "Y–H": 1.68, "X–H": 1.46}, "Bader_charges": {"M": 3.21, "X": -1.8, "Y": -0.45, "H": 0.34}, "gap_at_Γ_eV": {"r²SCAN+rVV10": 4.36, "PBE0-D3(BJ)": 6.07}}, "products": {"distances_Å": {"M–X": 2.0, "M–Y": 2.46, "Y–H": 2.82, "X–H": 1.04}, "Bader_charges": {"M": 3.12, "X": -1.66, "Y": -0.68, "H": 0.48}, "Y's_neighbours_Å": "Si 2.46", "gap_at_Γ_eV": {"r²SCAN+rVV10": 4.15, "PBE0-D3(BJ)": 5.82}}, "atoms_about_M_at_the_top_Å": "Si(M) 0.00 0.00 0.00; O 0.27 1.15 1.10; O 0.39 -1.38 0.76; O -1.54 0.32 -0.48; N(X) 1.07 0.20 -1.48; H(H) 0.26 -0.89 -1.99; H 1.89 -0.39 -1.26; Br(Y) -0.72 -2.23 -1.73; Si -2.16 1.76 -0.92; Si 1.46 2.10 1.56; Si 1.81 1.68 -2.34; O -1.35 0.24 -4.17; H 2.12 -2.19 -3.21; O -1.31 -2.25 -4.43; H 1.17 -3.62 -3.49; Si -2.01 -3.64 -3.96", "rates": {"25 °C": {"log10_prefactor_per_s": 12.6, "log10_rate_once_there_per_s": -25.3, "log10_rate_at_1_bar_per_s": -25.6, "its_range_over_the_methods": [-31.4, -25.4], "free_energy_of_reaction_eV": 1.64}, "400 °C": {"log10_prefactor_per_s": 12.2, "log10_rate_once_there_per_s": -4.6, "log10_rate_at_1_bar_per_s": -8.5, "its_range_over_the_methods": [-11.2, -8.4], "free_energy_of_reaction_eV": 2.24}, "900 °C": {"log10_prefactor_per_s": 12.1, "log10_rate_once_there_per_s": 2.5, "log10_rate_at_1_bar_per_s": -2.7, "its_range_over_the_methods": [-4.2, -2.6], "free_energy_of_reaction_eV": 3.01}}}}, {"cell": 1, "atoms_M_and_X": [3, 91], "chosen_for": "being typical", "outcome": "The path has 2 saddles.", "over_the_free_gas_and_the_bare_film_eV": {"before the top": {"r²SCAN+rVV10": -0.47, "r²SCAN": -0.14, "rev-vdW-DF2": -0.44, "PBE0-D3(BJ)": -0.51}, "top": {"r²SCAN+rVV10": 1.87, "r²SCAN": 2.23, "rev-vdW-DF2": 1.85, "PBE0-D3(BJ)": 1.75}, "products": {"r²SCAN+rVV10": 0.59, "r²SCAN": 0.9, "rev-vdW-DF2": 0.6, "PBE0-D3(BJ)": 0.5}}, "barrier_eV": {"r²SCAN+rVV10": 2.34, "r²SCAN": 2.38, "rev-vdW-DF2": 2.29, "PBE0-D3(BJ)": 2.25}, "r²SCAN+rVV10": {"zero-point_energies_to_add_eV": {"before the top": 0.05, "top": 0.03, "products": 0.16}, "top's_imaginary_wavenumber_with_the_rest_of_the_film_held_per_cm": 768, "each_step's_start,_saddle_and_end_over_the_path's_start,_at_the_search's_settings,_eV": [[0.0, 2.13, 1.98], [1.98, 2.35, 1.07]], "bare_film": {"M's_neighbours_Å": "O 1.62, O 1.62, O 1.63, N 1.73", "X's_neighbours_Å": "Si 1.72, Si 1.73, Si 1.75", "angles_at_X_from_M_degrees": [115, 122], "distances_Å": {"M–X": 1.73}, "Bader_charges": {"M": 3.21, "X": -2.33}, "gap_at_Γ_eV": {"r²SCAN+rVV10": 4.89, "PBE0-D3(BJ)": 6.67}}, "before the top": {"distances_Å": {"M–X": 1.73, "M–Y": 4.32, "Y–H": 1.45, "X–H": 4.34}, "Bader_charges": {"M": 3.21, "X": -2.33, "Y": -0.24, "H": 0.25}, "Y's_neighbours_Å": "H 1.45", "gap_at_Γ_eV": {"r²SCAN+rVV10": 4.86, "PBE0-D3(BJ)": 6.66}}, "top": {"distances_Å": {"M–X": 1.96, "M–Y": 2.36, "Y–H": 3.53, "X–H": 1.38}, "Bader_charges": {"M": 3.11, "X": -2.2, "Y": -0.67, "H": 0.6}, "gap_at_Γ_eV": {"r²SCAN+rVV10": 4.79, "PBE0-D3(BJ)": 6.51}}, "products": {"distances_Å": {"M–X": 3.26, "M–Y": 2.25, "Y–H": 4.36, "X–H": 1.02}, "Bader_charges": {"M": 3.1, "X": -2.03, "Y": -0.67, "H": 0.48}, "Y's_neighbours_Å": "Si 2.25", "gap_at_Γ_eV": {"r²SCAN+rVV10": 4.75, "PBE0-D3(BJ)": 6.54}}, "atoms_about_M_at_the_top_Å": "Si(M) 0.00 0.00 0.00; O -1.44 0.64 -0.40; O 0.48 1.02 1.19; O 1.41 -1.05 -0.25; N(X) 0.91 0.72 -1.59; H(H) 1.59 -0.39 -1.15; Br(Y) -0.89 -2.06 0.73; Si 0.18 2.65 1.15; Si 2.01 2.07 -1.32; H -1.49 -0.97 2.63; Si 2.74 -1.60 0.57; Si 0.49 0.19 -3.19; C 1.18 3.31 -0.25; O -1.13 0.08 -3.40; O 1.10 -1.31 -3.29; N 3.63 1.57 -0.90; N 3.89 -1.36 -0.69; Si 4.35 0.11 -1.54; N 2.41 2.69 -2.88; O 1.38 0.89 -4.36; H -3.72 -2.74 0.80", "rates": {"25 °C": {"log10_prefactor_per_s": 12.3, "log10_rate_once_there_per_s": -27.3, "log10_rate_at_1_bar_per_s": -27.6, "its_range_over_the_methods": [-33.4, -25.8], "free_energy_of_reaction_eV": 1.2}, "400 °C": {"log10_prefactor_per_s": 12.2, "log10_rate_once_there_per_s": -5.3, "log10_rate_at_1_bar_per_s": -9.3, "its_range_over_the_methods": [-12.0, -8.3], "free_energy_of_reaction_eV": 1.78}, "900 °C": {"log10_prefactor_per_s": 12.2, "log10_rate_once_there_per_s": 2.1, "log10_rate_at_1_bar_per_s": -3.0, "its_range_over_the_methods": [-4.6, -2.5], "free_energy_of_reaction_eV": 2.54}}}}, {"cell": 2, "atoms_M_and_X": [2, 90], "chosen_for": "a low top and low products", "outcome": "The path has 2 saddles. The barrier counts from another minimum of the molecule's, which lies 0.11 eV under the path's start. With the rest of the film held, the reacting atoms have no unstable vibration at the top, so their softest stands in for it, and any rate is rougher.", "over_the_free_gas_and_the_bare_film_eV": {"before the top": {"r²SCAN+rVV10": -0.59, "r²SCAN": -0.28, "rev-vdW-DF2": -0.59, "PBE0-D3(BJ)": -0.63}, "top": {"r²SCAN+rVV10": 0.3, "r²SCAN": 0.63, "rev-vdW-DF2": 0.38, "PBE0-D3(BJ)": 0.21}, "products": {"r²SCAN+rVV10": -0.98, "r²SCAN": -0.64, "rev-vdW-DF2": -0.79, "PBE0-D3(BJ)": -1.03}}, "barrier_eV": {"r²SCAN+rVV10": 0.88, "r²SCAN": 0.91, "rev-vdW-DF2": 0.97, "PBE0-D3(BJ)": 0.84}, "r²SCAN+rVV10": {"zero-point_energies_to_add_eV": {"before the top": 0.03, "top": 0.14, "products": 0.16}, "each_step's_start,_saddle_and_end_over_the_path's_start,_at_the_search's_settings,_eV": [[0.0, 0.22, -0.04], [-0.04, 0.77, -0.45]], "bare_film": {"M's_neighbours_Å": "O 1.62, O 1.65, N 1.69, N 1.75", "X's_neighbours_Å": "Si 1.75, Si 1.78, Si 1.80", "angles_at_X_from_M_degrees": [125, 126], "distances_Å": {"M–X": 1.75}, "Bader_charges": {"M": 3.18, "X": -2.29}, "gap_at_Γ_eV": {"r²SCAN+rVV10": 4.34, "PBE0-D3(BJ)": 6.04}}, "before the top": {"distances_Å": {"M–X": 1.75, "M–Y": 5.96, "Y–H": 1.53, "X–H": 6.45}, "Bader_charges": {"M": 3.18, "X": -2.29, "Y": -0.4, "H": 0.31}, "Y's_neighbours_Å": "H 1.53", "gap_at_Γ_eV": {"r²SCAN+rVV10": 4.35, "PBE0-D3(BJ)": 6.04}}, "top": {"distances_Å": {"M–X": 1.98, "M–Y": 2.67, "Y–H": 2.33, "X–H": 1.05}, "Bader_charges": {"M": 3.06, "X": -2.0, "Y": -0.68, "H": 0.45}, "gap_at_Γ_eV": {"r²SCAN+rVV10": 4.22, "PBE0-D3(BJ)": 5.8}}, "products": {"distances_Å": {"M–X": 3.15, "M–Y": 2.17, "Y–H": 3.16, "X–H": 1.01}, "Bader_charges": {"M": 3.1, "X": -1.98, "Y": -0.68, "H": 0.45}, "Y's_neighbours_Å": "Si 2.17", "gap_at_Γ_eV": {"r²SCAN+rVV10": 4.43, "PBE0-D3(BJ)": 6.11}}, "atoms_about_M_at_the_top_Å": "Si(M) 0.00 0.00 0.00; O -1.49 0.20 -0.59; O -0.35 -1.61 0.36; N 1.40 -0.09 0.96; N(X) 0.83 0.90 -1.55; H(H) 1.10 1.69 -0.93; H 1.77 0.84 1.16; Br(Y) -0.09 2.51 0.91; Si -0.20 1.94 -2.77; Si 2.42 0.44 -2.37; O 1.98 -0.59 -3.54; O 0.53 3.42 -2.74; H 2.89 3.58 -0.19; N 2.83 1.93 -3.10", "rates": {"25 °C": {"log10_prefactor_per_s": 10.0, "log10_rate_once_there_per_s": -5.0, "log10_rate_at_1_bar_per_s": -5.0, "its_range_over_the_methods": [-8.3, -4.2], "free_energy_of_reaction_eV": -0.37}, "400 °C": {"log10_prefactor_per_s": 11.0, "log10_rate_once_there_per_s": 4.4, "log10_rate_at_1_bar_per_s": 1.4, "its_range_over_the_methods": [-1.1, 2.0], "free_energy_of_reaction_eV": 0.21}, "900 °C": {"log10_prefactor_per_s": 11.3, "log10_rate_once_there_per_s": 7.5, "log10_rate_at_1_bar_per_s": 2.9, "its_range_over_the_methods": [1.4, 3.2], "free_energy_of_reaction_eV": 0.96}}}}, {"cell": 2, "atoms_M_and_X": [2, 100], "chosen_for": "a low top", "outcome": "The path has 2 saddles. The barrier counts from another minimum of the molecule's, which lies 0.08 eV under the path's start. That minimum was found close by in another search, which may not be among these runs. M and X stay bonded in the products.", "over_the_free_gas_and_the_bare_film_eV": {"before the top": {"r²SCAN+rVV10": -0.55, "r²SCAN": -0.23, "rev-vdW-DF2": -0.54, "PBE0-D3(BJ)": -0.61}, "top": {"r²SCAN+rVV10": 0.05, "r²SCAN": 0.38, "rev-vdW-DF2": 0.11, "PBE0-D3(BJ)": -0.02}, "products": {"r²SCAN+rVV10": -0.46, "r²SCAN": -0.12, "rev-vdW-DF2": -0.35, "PBE0-D3(BJ)": -0.55}}, "barrier_eV": {"r²SCAN+rVV10": 0.6, "r²SCAN": 0.61, "rev-vdW-DF2": 0.65, "PBE0-D3(BJ)": 0.59}, "r²SCAN+rVV10": {"zero-point_energies_to_add_eV": {"before the top": 0.04, "top": 0.17, "products": 0.2}, "top's_imaginary_wavenumber_with_the_rest_of_the_film_held_per_cm": 72, "each_step's_start,_saddle_and_end_over_the_path's_start,_at_the_search's_settings,_eV": [[0.0, 0.38, 0.04], [0.04, 0.54, 0.0]], "bare_film": {"M's_neighbours_Å": "O 1.62, O 1.65, N 1.69, N 1.75", "X's_neighbours_Å": "H 1.02, Si 1.69, Si 1.74", "angles_at_X_from_M_degrees": [117, 135], "distances_Å": {"M–X": 1.69}, "Bader_charges": {"M": 3.18, "X": -1.97}, "gap_at_Γ_eV": {"r²SCAN+rVV10": 4.34, "PBE0-D3(BJ)": 6.04}}, "before the top": {"distances_Å": {"M–X": 1.69, "M–Y": 4.1, "Y–H": 1.45, "X–H": 4.19}, "Bader_charges": {"M": 3.18, "X": -1.98, "Y": -0.25, "H": 0.25}, "Y's_neighbours_Å": "H 1.45", "gap_at_Γ_eV": {"r²SCAN+rVV10": 4.35, "PBE0-D3(BJ)": 6.04}}, "top": {"distances_Å": {"M–X": 1.86, "M–Y": 2.83, "Y–H": 3.63, "X–H": 1.03}, "Bader_charges": {"M": 3.11, "X": -1.73, "Y": -0.69, "H": 0.44}, "gap_at_Γ_eV": {"r²SCAN+rVV10": 4.21, "PBE0-D3(BJ)": 5.74}}, "products": {"distances_Å": {"M–X": 1.91, "M–Y": 2.26, "Y–H": 3.94, "X–H": 1.02}, "Bader_charges": {"M": 3.09, "X": -1.64, "Y": -0.7, "H": 0.42}, "Y's_neighbours_Å": "Si 2.26", "gap_at_Γ_eV": {"r²SCAN+rVV10": 4.5, "PBE0-D3(BJ)": 6.25}}, "atoms_about_M_at_the_top_Å": "Si(M) 0.00 0.00 0.00; O -1.56 0.39 -0.08; O -0.31 -1.61 0.39; N 0.71 0.61 -1.47; N(X) 1.50 -0.18 1.07; H(H) 2.23 -0.45 0.40; H 1.71 0.81 1.33; Br(Y) 0.37 2.58 1.10; Si 2.32 0.32 -2.18; Si 1.90 -1.18 2.56; O 0.78 -2.14 3.20; H 3.73 -1.10 -0.61; C 3.81 -0.13 -1.13; H 3.94 0.67 -0.38; O 2.17 0.06 3.53; H 3.22 -2.72 1.20; H 2.94 3.35 0.07; C 3.44 -2.02 2.03; H 2.50 2.74 2.76; H 4.13 -1.26 1.64", "rates": {"25 °C": {"log10_prefactor_per_s": 9.9, "log10_rate_once_there_per_s": -0.1, "log10_rate_at_1_bar_per_s": -0.2, "its_range_over_the_methods": [-4.2, 0.0], "free_energy_of_reaction_eV": 0.18}, "400 °C": {"log10_prefactor_per_s": 10.9, "log10_rate_once_there_per_s": 6.5, "log10_rate_at_1_bar_per_s": 3.3, "its_range_over_the_methods": [0.8, 3.8], "free_energy_of_reaction_eV": 0.77}, "900 °C": {"log10_prefactor_per_s": 11.2, "log10_rate_once_there_per_s": 8.6, "log10_rate_at_1_bar_per_s": 4.0, "its_range_over_the_methods": [2.6, 4.3], "free_energy_of_reaction_eV": 1.53}}}}, {"cell": 2, "atoms_M_and_X": [3, 90], "chosen_for": "being typical", "outcome": "The path has one saddle. The barrier counts from another minimum of the molecule's, which lies 0.11 eV under the path's start. M and X stay bonded in the products.", "over_the_free_gas_and_the_bare_film_eV": {"before the top": {"r²SCAN+rVV10": -0.59, "r²SCAN": -0.28, "rev-vdW-DF2": -0.59, "PBE0-D3(BJ)": -0.63}, "top": {"r²SCAN+rVV10": 1.36, "r²SCAN": 1.71, "rev-vdW-DF2": 1.35, "PBE0-D3(BJ)": 1.33}, "products": {"r²SCAN+rVV10": 0.7, "r²SCAN": 1.04, "rev-vdW-DF2": 0.71, "PBE0-D3(BJ)": 0.6}}, "barrier_eV": {"r²SCAN+rVV10": 1.95, "r²SCAN": 1.99, "rev-vdW-DF2": 1.93, "PBE0-D3(BJ)": 1.96}, "r²SCAN+rVV10": {"zero-point_energies_to_add_eV": {"before the top": 0.03, "top": -0.01, "products": 0.16}, "top's_imaginary_wavenumber_with_the_rest_of_the_film_held_per_cm": 1156, "bare_film": {"M's_neighbours_Å": "O 1.65, N 1.73, N 1.78, C 1.86", "X's_neighbours_Å": "Si 1.75, Si 1.78, Si 1.80", "angles_at_X_from_M_degrees": [109, 126], "distances_Å": {"M–X": 1.78}, "Bader_charges": {"M": 3.05, "X": -2.29}, "gap_at_Γ_eV": {"r²SCAN+rVV10": 4.34, "PBE0-D3(BJ)": 6.04}}, "before the top": {"distances_Å": {"M–X": 1.78, "M–Y": 6.41, "Y–H": 1.52, "X–H": 6.47}, "Bader_charges": {"M": 3.05, "X": -2.29, "Y": -0.39, "H": 0.3}, "Y's_neighbours_Å": "H 1.52", "gap_at_Γ_eV": {"r²SCAN+rVV10": 4.35, "PBE0-D3(BJ)": 6.04}}, "top": {"distances_Å": {"M–X": 1.87, "M–Y": 2.95, "Y–H": 1.84, "X–H": 1.33}, "Bader_charges": {"M": 3.02, "X": -2.1, "Y": -0.52, "H": 0.35}, "gap_at_Γ_eV": {"r²SCAN+rVV10": 3.99, "PBE0-D3(BJ)": 5.57}}, "products": {"distances_Å": {"M–X": 1.93, "M–Y": 2.59, "Y–H": 2.77, "X–H": 1.05}, "Bader_charges": {"M": 2.94, "X": -2.02, "Y": -0.67, "H": 0.46}, "Y's_neighbours_Å": "Si 2.59", "gap_at_Γ_eV": {"r²SCAN+rVV10": 3.88, "PBE0-D3(BJ)": 5.44}}, "atoms_about_M_at_the_top_Å": "Si(M) 0.00 0.00 0.00; O -0.34 -0.85 -1.37; N 0.31 1.57 -0.66; C 1.50 -0.24 1.07; N(X) -1.72 0.11 0.70; H(H) -1.59 -1.19 0.53; H 1.63 0.69 1.65; H 1.37 -1.07 1.76; Si -0.33 1.67 -2.25; Si -1.77 -0.79 -2.20; Br(Y) -0.65 -2.75 0.84; Si -2.64 1.44 -0.39; Si -2.46 -0.44 2.29; O -2.88 -1.56 -1.31; N -1.39 -0.20 3.55; H 0.68 -2.82 3.31; O -2.93 -1.96 2.64; O -3.91 0.26 2.12; O -3.70 -3.28 0.57", "rates": {"25 °C": {"log10_prefactor_per_s": 12.9, "log10_rate_once_there_per_s": -20.1, "log10_rate_at_1_bar_per_s": -20.1, "its_range_over_the_methods": [-23.7, -19.8], "free_energy_of_reaction_eV": 1.31}, "400 °C": {"log10_prefactor_per_s": 12.7, "log10_rate_once_there_per_s": -1.9, "log10_rate_at_1_bar_per_s": -4.9, "its_range_over_the_methods": [-7.5, -4.7], "free_energy_of_reaction_eV": 1.91}, "900 °C": {"log10_prefactor_per_s": 12.7, "log10_rate_once_there_per_s": 4.3, "log10_rate_at_1_bar_per_s": -0.4, "its_range_over_the_methods": [-1.9, -0.2], "free_energy_of_reaction_eV": 2.68}}}}, {"cell": 2, "atoms_M_and_X": [13, 93], "chosen_for": "low products", "outcome": "r²SCAN+rVV10's search for the path failed here. The search hadn't ended after 240 DFT calculations. A separate relaxation, from the potential's products, did converge, and only those products are given.", "over_the_free_gas_and_the_bare_film_eV": {"products": {"r²SCAN+rVV10": -1.01, "r²SCAN": -0.7, "rev-vdW-DF2": -0.99, "PBE0-D3(BJ)": -1.05}}, "r²SCAN+rVV10": {"zero-point_energies_to_add_eV": {"products": 0.14}, "bare_film": {"M's_neighbours_Å": "O 1.62, N 1.72, N 1.74, N 1.74", "X's_neighbours_Å": "Si 1.69, Si 1.71, Si 1.74", "angles_at_X_from_M_degrees": [113, 114], "distances_Å": {"M–X": 1.74}, "Bader_charges": {"M": 3.14, "X": -2.35}, "gap_at_Γ_eV": {"r²SCAN+rVV10": 4.34, "PBE0-D3(BJ)": 6.04}}, "products": {"distances_Å": {"M–X": 2.82, "M–Y": 2.26, "Y–H": 5.0, "X–H": 1.02}, "Bader_charges": {"M": 3.06, "X": -2.01, "Y": -0.71, "H": 0.46}, "Y's_neighbours_Å": "Si 2.26", "gap_at_Γ_eV": {"r²SCAN+rVV10": 4.35, "PBE0-D3(BJ)": 6.04}}, "atoms_about_M_in_the_products_Å": "Si(M) 0.00 0.00 0.00; O -1.12 -0.78 0.85; N 1.39 -1.02 -0.11; N 0.06 1.64 0.57; Br(Y) -0.74 0.14 -2.13; H 2.10 -0.69 -0.76; N(X) 1.06 -0.24 2.61; H(H) 1.93 -0.33 2.07; Si 1.67 -2.61 0.51; O 2.76 1.60 0.16; H -0.10 -2.73 -2.27; Si 0.60 -1.78 3.16; O 1.30 -2.75 2.08; Si 0.92 1.27 3.38; N -0.75 1.68 3.30; O 1.73 2.37 2.49; H 1.61 -0.29 -3.76; O 3.96 -1.87 2.46; N 1.26 -1.89 4.75; N 1.72 1.07 4.88", "rates": {"25 °C": {"free_energy_of_reaction_eV": -0.43}, "400 °C": {"free_energy_of_reaction_eV": 0.13}, "900 °C": {"free_energy_of_reaction_eV": 0.84}}}}], "run_times": ["r²SCAN+rVV10 relaxation of the film alone, in VASP, 3 runs (122 atoms): 182 to 243 s each on 16 vCPUs (AMD EPYC, Intel Xeon).", "a search for the reaction's paths with the learned potential PET-MAD and D3(BJ), 3 runs (124 atoms): 10,505 to 13,523 s each on 8 vCPUs (AMD EPYC).", "r²SCAN+rVV10 search for the saddle and its two sides, in VASP, with the learned potential PET-MAD choosing the steps, 6 runs (124 atoms): 1,436 to 15,564 s each on 16 vCPUs (AMD EPYC, Intel Xeon).", "r²SCAN+rVV10 relaxation of the products, in VASP, with the learned potential PET-MAD choosing the steps, 6 runs (124 atoms): 195 to 319 s each on 16 vCPUs (AMD EPYC, Intel Xeon).", "single points in r²SCAN+rVV10, then rev-vdW-DF2, then r²SCAN, then PBE0-D3(BJ), in VASP, 19 runs (2 to 124 atoms): 338 to 2,466 s each on 16 vCPUs (AMD EPYC, Intel Xeon).", "r²SCAN+rVV10 vibrations of the reacting atoms, by finite differences, in VASP, 22 runs (122 to 124 atoms): 544 to 2,298 s each on 16 vCPUs (AMD EPYC, Intel Xeon).", "r²SCAN+rVV10 single points with no spin, opposed spins and as a triplet, in VASP, 11 runs (124 atoms): 533 to 1,110 s each on 16 vCPUs (AMD EPYC, Intel Xeon).", "r²SCAN+rVV10 relaxation of the film once the gas is taken out, in VASP, with the learned potential PET-MAD choosing the steps, 6 runs (122 atoms): 229 to 345 s each on 16 vCPUs (AMD EPYC, Intel Xeon).", "r²SCAN+rVV10 relaxation and vibrations of the free gas, in VASP (2 atoms): 370 s on 16 vCPUs (AMD EPYC)."]}